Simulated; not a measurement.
{"material": "amorphous Si₈₇B₁₃ oxynitride with 31% N", "nominal_atomic_percent": {"B": 4.86, "N": 19.41, "O": 43.21, "Si": 32.52}, "how_its_cells_were_made": "The learned potential PET-MAD-S 1.6 cooled 6 melts of about 99 atoms (starting temperature 4100 to 4400 K) at 110 to 120 K/ps, with its pressure corrected to DFT's, to 45% of their starting temperature, and then to 300 K in a few ps. VASP, in r²SCAN+rVV10 without spin, then relaxed each glass's atoms and volume at 0 K. Springs kept the hot anions from pairing. So fast a quench leaves more disorder than a real glass has, and the composition may really crystallise or unmix.", "caution": "Some of these results are doubtful; see the notes after them.", "cell": "Number 6 of 6. One cell's values scatter about the glass's.", "atoms_in_the_cell": {"B": 5, "N": 19, "O": 43, "Si": 32}, "structure": {"method": "A learned potential's quench, last relaxed in r²SCAN+rVV10 by our DFT code.", "cubic_cell_side_angstrom": 10.885, "positions_angstrom": {"B": [[7.91, 10.35, 7.48], [2.46, 1.28, 4.21], [9.83, 10.63, 0.97], [8.29, 5.34, 0.81], [10.18, 0.66, 7.25]], "N": [[4.94, 10.37, 4.34], [7.45, 10.87, 6.21], [2.38, 0.18, 5.15], [9.42, 4.58, 0.33], [10.24, 0.11, 5.84], [5.99, 0.25, 1.81], [0.55, 1.51, 7.31], [7.74, 10.77, 3.84], [9.01, 0.61, 1.57], [10.48, 3.91, 8.51], [2.17, 3.1, 9.4], [7.92, 6.58, 0.21], [3.75, 5.21, 10.58], [3.59, 1.6, 3.31], [4.84, 4.16, 2.2], [7.34, 9.35, 8.21], [10.61, 9.83, 0.31], [9.05, 0.32, 8.06], [7.7, 4.39, 9.26]], "O": [[8.3, 6.65, 4.46], [0.65, 6.14, 7.65], [7.74, 4.19, 4.45], [9.48, 5.12, 6.26], [7.29, 0.23, 10.36], [7.25, 2.43, 2.62], [0.33, 2.81, 0.6], [7.43, 4.82, 1.77], [4.56, 10.8, 10.48], [0.91, 7.4, 0.64], [9.78, 3.51, 2.78], [5.3, 6.73, 1.19], [2.63, 3.21, 1.38], [6.52, 6.86, 8.97], [6.72, 8.56, 5.07], [4.0, 9.67, 6.79], [6.83, 5.51, 6.43], [0.96, 7.42, 3.37], [2.2, 0.94, 0.17], [6.23, 3.0, 0.15], [8.96, 2.02, 4.72], [0.8, 8.19, 6.12], [9.09, 2.14, 10.04], [2.64, 7.65, 7.9], [9.17, 6.39, 8.57], [0.43, 8.42, 8.97], [6.91, 1.96, 8.62], [4.75, 8.61, 8.99], [2.03, 6.04, 5.33], [3.51, 10.22, 1.88], [4.88, 7.2, 6.73], [2.99, 8.44, 4.69], [5.66, 6.39, 4.29], [0.61, 5.18, 1.99], [1.24, 1.96, 4.4], [4.92, 3.57, 8.76], [1.91, 3.77, 6.74], [7.11, 7.95, 2.49], [2.79, 3.98, 4.03], [6.39, 8.84, 0.02], [4.26, 4.78, 6.0], [2.94, 6.27, 2.09], [2.34, 9.29, 10.54]], "Si": [[10.54, 4.02, 1.46], [3.49, 3.24, 2.77], [4.06, 8.27, 7.59], [5.36, 5.96, 5.86], [1.06, 7.7, 7.68], [1.65, 7.53, 4.85], [7.6, 0.62, 2.35], [9.27, 3.7, 9.74], [6.02, 10.54, 0.22], [6.56, 10.15, 4.92], [4.16, 5.59, 1.24], [8.71, 0.47, 5.14], [10.14, 5.39, 7.72], [3.59, 4.05, 9.53], [1.84, 2.5, 0.17], [0.77, 8.75, 10.57], [6.69, 7.47, 1.01], [0.87, 0.92, 5.67], [4.54, 0.19, 2.82], [2.7, 4.6, 5.53], [3.11, 10.5, 0.32], [6.35, 3.61, 1.65], [6.93, 7.39, 4.01], [8.51, 3.08, 3.63], [6.34, 8.47, 9.05], [7.83, 6.09, 9.42], [3.56, 9.85, 5.25], [1.05, 3.04, 7.98], [8.15, 1.08, 9.27], [1.36, 6.62, 1.99], [8.12, 5.38, 5.45], [6.41, 3.28, 9.39]]}}, "density": {"method": "The volume that VASP's r²SCAN+rVV10 gave after the learned potential's quench.", "known_error": "It was 4% from the measured density (root mean square) in 45 oxide glasses and dense films.", "g_per_cm3": 2.46}, "thermal_conductivity": {"method": "Calculated by the harmonic theory of Allen and Feldman, in r²SCAN+rVV10 without spin, by our plane-wave PAW DFT code. That relaxed the cell's atoms again at its volume, to 0.003 eV/Å, and found its force constants by perturbation theory, at 500 eV and Γ. They were interpolated to 4×4×4 wavevectors, with the long-ranged forces of the Born charges. A mode's diffusivity sums its couplings to the others by the heat flux, and we gave that sum's delta function a Gaussian's standard deviation of 1.7 meV, which is four spacings of the lower half of the modes. The modes have Bose–Einstein statistics, and the structure is frozen at every temperature. Anharmonicity, the long free paths of sound waves, any electrons' heat and a film's interfaces are left out.", "known_error": "It usually reads low, and it failed its check on films. For about 55 bulk oxide glasses at room temperature, it gave a median 0.8 of the measured value, and 0.65 to 1.1 for eight in ten. About a quarter of those were measured as diffusivities, which we multiplied by our own heat capacities. For 19 oxide and nitride films the median was 0.8 too, but that range was 0.5 to 1.6, and it predicted the changes between one laboratory's films no better than assuming none. In–Zn and In–Ga–Zn oxides read 0.45 to 0.75, and no oxide of Hf or Zr could be checked. Other temperatures are nearly unchecked, and the cold values can be much lower still, as Si₃N₄'s was at 100 K.", "at_300_k_w_per_m_k": 0.991, "along_x_y_and_z_at_300_k_w_per_m_k": [1.08, 0.931, 0.965], "by_temperature_w_per_m_k": {"100 K": 0.437, "150 K": 0.644, "200 K": 0.796, "250 K": 0.907, "300 K": 0.991, "400 K": 1.11, "500 K": 1.18, "600 K": 1.22}}, "dielectric_response": {"method": "Perturbation theory in r²SCAN+rVV10 by our DFT code, on a shifted 2×2×2 mesh, with the ions' part from the harmonic modes at Γ. One soft mode can dominate that part in a cell.", "known_error": "These weren't themselves checked against measurements. In 356 oxide cells both constants were a median 2% above those of a method in VASP, whose static constant erred by about 25% against measured oxides. That one was 1.6 to 1.8 times too high for five of nine films with much La or Zr, and only 0.4 to 0.6 of the four highest measured constants, those of Nb₂O₅, SrTa₂O₆, LaLuO₃ and a bismuth borate.", "electronic_dielectric_constant": 2.68, "static_dielectric_constant": 5.13, "mean_born_charges_e": {"B": 1.89, "N": -2.07, "O": -1.74, "Si": 3.27}}, "notes_on_the_results": {"caution": ["In this cell, as last relaxed in r²SCAN+rVV10 by our DFT code, boron has only two neighbours within 2 Å at 1 of 5 sites. The learned potential's fast quench often leaves such atoms, which a real glass needn't have. In r²SCAN+rVV10, cells with them typically have a harmonic mode at 1,800 to 2,100 cm⁻¹, which cells without them lack."]}, "run_times": ["r²SCAN+rVV10 relaxation, perturbation theory with a field and Allen–Feldman sums in our DFT code (99 atoms): 436 s on 16 vCPUs (AMD EPYC)."]}